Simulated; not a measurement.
{"formula": "V3Ru2Rh", "space_group": "P4/mmm", "property": "magnetocrystalline anisotropy and orbital moments", "method": {"name": "r²SCAN with spin–orbit coupling, in the projected form, by second variation, summed by tetrahedra", "program": "dft", "known_error": "On 20 ferromagnetic metals in our tests, given their measured structures and orders, it had the measured easy direction for 16 and the anisotropy constant within a factor of two for 10, but another order can reverse its sign. r²SCAN has no unique form for spins that can tilt. On 60 random magnets with small cells, in the DFT code but with smearing, older PAW data and coarser k-meshes, the spin–orbit part in its multicollinear form, which we trust less, differed from the projected form's by a median of 21%, and had the other sign for 6. In the projected form, second variation came within 10% of self-consistent runs for 56 of the 58 of those that had both."}, "notes": ["The anisotropy is for 0 K, and includes the dipolar energy. We haven't tested the orbital moments against measurements.", "An element's sites are numbered as they come in the structure.", "The remaining notes are on the crystal's structure and ground state.", "r²SCAN can give a metal moments that are too large, or that the real one lacks, and can choose the wrong order."], "values": {"anisotropy_constant_MJ_per_m3": -0.2, "anisotropy_energy_meV_per_magnetic_atom": -0.035, "easy_plane_at_right_angles_to": "c", "direction_is_clear_of_the_k_point_error": true, "field_that_turns_it_out_of_the_plane_T": 1.0, "spin_magnetisation_T": 0.5, "orbital_moments_μB": {"spins along c": {"V1": -0.011, "V2": -0.003, "Ru": 0.016, "Rh": 0.005}, "spins along a": {"V1": -0.006, "V2": -0.004, "Ru": 0.018, "Rh": -0.001}}}, "structure": {"cell": {"a": 3.011, "c": 9.007}, "sites": [["V", "1a", 0, 0, 0], ["V", "2g", 0, 0, 0.3293], ["Ru", "2h", 0.5, 0.5, 0.1641], ["Rh", "1d", 0.5, 0.5, 0.5]], "relaxed_in": "r²SCAN", "starting_structure": "a calculated one from the Alexandria database"}, "ground_state": {"method": "r²SCAN", "program": "dft", "energy_above_hull_meV_per_atom": 64, "magnetic_order": "ferromagnetic"}, "notes_on_the_results": {"notes": ["Spin–orbit coupling is added to the collinear state by second variation. In r²SCAN the spin moments within atomic spheres are V1 0.78, V2 1.26, Ru −0.25, Rh 0.39 μB. The magnetic atoms are taken to be those of V1 and V2.", "The spins lie in the plane at right angles to c. Along c they cost 0.0348 meV per magnetic atom more, so K = −0.205 MJ/m³, to within about 0.056 from the k-points and how they are summed.", "In meV per magnetic atom, the energy along a less that along c is made of −0.0224 from spin–orbit coupling in second variation with smearing, −0.0099 from removing the smearing and −0.0024 from the dipolar fields between the atoms (without a sample's shape). Half the change in each element's spin–orbit energy is V +0.0136, Ru +0.0176, Rh −0.0516. That splits what two elements cause together equally between them, and would add up to the first part if second order were exact.", "Orbital moments are means over a site's atoms, projected on orthogonalised (Löwdin) atomic orbitals, in second variation, and positive where parallel to the atom's spin.", "As a magnet it has no easy axis, and so no magnetic hardness.", "The dipolar part is summed over the spin density of the run without spin–orbit coupling. It leaves out each atom's field on itself, taking an atom to be all the points that lie nearest to it. With touching spheres as the atoms, it would be −0.0025 meV per magnetic atom, in place of −0.0024.", "In its projected form, r²SCAN sees the spin density only along the direction that is being tested, so a tilt of the spins away from that direction has no exchange field.", "The finest k-mesh has 3,456 points. The directions' energies are summed on it by tetrahedra, which have no smearing but converge more slowly with the k-mesh. The density, the spin and orbital moments and the elements' shares have a Gaussian smearing of 0.1 eV. The PAW data and the cutoff, of 495 eV, are the defaults of the DFT code."]}, "run_times": {"this_property": ["r²SCAN single point (6 atoms, 432 k-points, spin-polarised): 10 s on 4 vCPUs (Intel Xeon).", "NumPy and SciPy, dipolar sum over the spin density: 2 s on 4 vCPUs (Intel Xeon).", "r²SCAN single point with force-theorem magnetic anisotropy, continued from the converged state (6 atoms, 432 k-points, 3,456-point k-mesh for the non-self-consistent bands, spin-polarised): 83 s on 4 vCPUs (Intel Xeon).", "Together these used 6.3 vCPU-minutes."]}}